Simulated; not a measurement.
{"formula": "BaPdAgSn2", "space_group": "I-4m2", "property": "relaxed structure and formation energy", "method": {"name": "r²SCAN", "program": "dft", "known_error": "On alloys and other crystals with few anions or none in our tests, it missed measured formation enthalpies by 0.05 eV per atom and volumes by 1.5% on average. Its competing phases and elements may have used any of our builds. Put on one zero, their energies agreed within 0.13 meV per atom in nine of ten, but about one magnetic run in fifty ended in another state."}, "notes": ["A learned potential took the relaxation's first steps, and DFT finished it. No distortion of lower symmetry was looked for, except any that an order of spins or orbitals brings, so the crystal may be unstable against one.", "The values with spin–orbit coupling rest on a further run, with no atom moved. All the others leave it out.", "The hull is built from a list of measured and predicted phases of these elements, in the same method. Most of those were relaxed by a learned potential and then loosely by DFT, which in a few left the potential's cell as it was.", "In our tests the cohesive energies of 22 transition metals missed by 0.4 eV per atom on average, and a compound carries its elements' errors in proportion.", "The states at the Fermi level are averaged over about 0.1 eV.", "The formation energy is relative to bcc Ba, fcc Pd (ferromagnetic in r²SCAN, unlike the real metal; the moments lower that metal by about 10 meV per Pd atom), fcc Ag and grey Sn.", "Our list of phases has no other structure of this formula, so none was compared.", "r²SCAN puts grey tin, the reference for Sn, about 0.1 eV per atom too far below white tin, the metal (against the real difference in Mehl et al., arXiv:2010.07168). So a metal's formation energy can be about 0.1 eV too high for each Sn atom, as our fit to measured intermetallics also finds, with a wide scatter. That changes its energy above the hull only where elemental Sn is a competing phase."], "values": {"formation_energy_eV_per_atom": -0.56, "energy_above_hull_meV_per_atom": 39, "cohesive_energy_eV_per_atom": 3.67, "band_gap_eV": 0.0, "states_at_fermi_level_per_eV_per_atom": 0.48, "unenhanced_sommerfeld_coefficient_mJ_per_K2_per_mol_of_atoms": 1.14, "density_g_per_cm3": 7.53, "volume_Å3_per_atom": 26.0, "magnetic_order": "none", "formation_energy_with_spin_orbit_eV_per_atom": -0.558, "band_gap_with_spin_orbit_eV": 0.0, "states_at_fermi_level_with_spin_orbit_per_eV_per_atom": 0.48, "dimensions_of_bonding": 3, "is_polar": false, "nearest_neighbours_Å": {"Ag–Sn": 2.74, "Pd–Sn": 2.74, "Ba–Pd": 3.67}, "neighbours": {"Ba": "4 Pd at 3.67 Å, 4 Ag at 3.67 Å and 10 Sn (8 at 3.74 and 2 at 4.03 Å)", "Pd": "4 Sn at 2.74 Å, 4 Ag at 3.43 Å and 4 Ba at 3.67 Å", "Ag": "4 Sn at 2.74 Å, 4 Pd at 3.43 Å and 4 Ba at 3.67 Å", "Sn": "2 Pd at 2.74 Å, 2 Ag at 2.74 Å, 1 Sn at 2.96 Å and 5 Ba (4 at 3.74 and 1 at 4.03 Å)"}, "lowest_mixture_of_other_formulas": [{"formula": "BaPdSn2", "space_group": "Cmcm", "share_of_atoms": 0.8, "formation_energy_eV_per_atom": -0.748, "structure_is_by_analogy": true}, {"formula": "Ag", "share_of_atoms": 0.2}], "energy_above_that_mixture_meV_per_atom": 39}, "structure": {"cell": {"a": 4.857, "c": 11.018}, "sites": [["Ba", "2a", 0, 0, 0], ["Pd", "2c", 0, 0.5, 0.25], ["Ag", "2d", 0, 0.5, 0.75], ["Sn", "4e", 0, 0, 0.3658]], "relaxed_in": "r²SCAN", "before_relaxation": {"source": "a calculated one from the Alexandria database", "space_group": "I-4m2", "cell": {"a": 4.87, "c": 11.204}, "sites": [["Ba", "2a", 0, 0, 0], ["Pd", "2c", 0, 0.5, 0.25], ["Ag", "2d", 0, 0.5, 0.75], ["Sn", "4e", 0, 0, 0.3671]]}}, "notes_on_the_results": {"notes": ["No lower state came from starting with parallel spins."]}, "run_times": {"relaxation_and_ground_state": ["The learned potential PET-MAD, first guess at the structure, which DFT may not use (5 atoms): 13 s on 4 vCPUs (Intel Xeon).", "r²SCAN single point, 5 runs (5 atoms): from 11 s (75 k-points, spin-polarised) to 31 s (800 k-points) on 4 vCPUs (Intel Xeon), summing to 96 s.", "r²SCAN relaxation (5 atoms, 288 k-points, 4 steps): 19 s on 4 vCPUs (Intel Xeon).", "r²SCAN single point with band energies (5 atoms, 400 k-points, bands at 153 k-points): 35 s on 4 vCPUs (Intel Xeon).", "r²SCAN single point with density of states (5 atoms, 147 k-points, 1,176-point k-mesh for the density of states): 27 s on 4 vCPUs (Intel Xeon).", "r²SCAN+SOC single point with density of states (5 atoms, 147 k-points, 1,176-point k-mesh for the density of states): 54 s on 16 vCPUs (Intel Xeon).", "Together these used 27 vCPU-minutes."]}}